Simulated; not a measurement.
{"stack_from_the_bottom_up": "Ir(111) | 1 atomic plane of Ru(0001) | Ir(111)", "subject": "The electrical resistance and the adhesion of a thin crystalline layer between two conductors, as at the floor of a via in a chip's wiring.", "series": ["Conductors on both sides of 1 atomic plane of Ru(0001) (what changes is the conductor, and with it the match of the lattices)", "Films of Ru(0001) between two crystals of Ir(111) (what changes is the film's thickness)"], "method": {"structure": "Plane-wave PAW r²SCAN in our DFT code, at 0 K, with a smooth cutoff centred on 570 eV and no spin–orbit coupling. The slab has 44 atoms and 26 Å², with vacuum beyond it and a dipole correction. Its crystals share one plane lattice, at which each bulk was relaxed along the normal. Each lead's outer planes keep that bulk's spacing, and the upper ones move as one block. The rest was relaxed with 28 k-points in the plane and 0.2 eV of Gaussian smearing, without spin.", "search": "The learned potentials PET-MAD-XS and PET-MAD proposed forms, in 360 relaxations and short anneals. Those varied each crystal's translation and twin, and the number of each lead's atoms at its face (by whole formula units), which come from or go to its bulk. 2 of 2 independent searches ended within 0.01 J/m² of PET-MAD's lowest. r²SCAN relaxed 6 forms, and the lowest that kept both leads' crystals whole is given. The faces, their terminations and orientation, and the repeat were chosen, and not searched. The interfaces were kept sharp, so mixing and reaction weren't tried.", "resistance": "Landauer transmission at zero bias between two semi-infinite perfect crystals, from plane-wave PAW DFT in our DFT code, in r²SCAN, PBEsol, LAK (the meta-GGA of Lebeda, Aschebrock and Kümmel) and PBEsol+SOC (with spin–orbit coupling), all on one structure. The junction's potential comes from a slab of 84 atoms, with about 15 Å or more of each crystal, k-points that span 38 Å or more, a Gaussian smearing of 0.1 eV and no search for lower electronic states. Each crystal's potential comes from a bulk run of its own. The plane waves fade out smoothly around 570 eV in r²SCAN, 360 eV in PBEsol, 570 eV in LAK and 360 eV in PBEsol+SOC. The conductance per area, G, is averaged over the electrons' energies at 300 K, with the atoms at rest, and is summed over 1,555 inequivalent k-points in r²SCAN, which the program refined. With G₁ and G₂ the perfect crystals' ballistic conductances, the specific resistance is 1/G − (1/G₁ + 1/G₂)/2, a formula that takes the arriving electrons' directions to be randomised. 1 fΩ m² is 10⁻¹⁵ Ω m².", "adhesion": "The work of adhesion parts two materials. A bare lead is left with a perfect, pure face, for which any atoms come from or go to its bulk, and a film stays on its other side. The stack has the same layers from both ends, so only its upper side was parted. Each half keeps the stack's plane lattice, and was shaken and relaxed by r²SCAN, with no search for reconstructions. The energies are single points with 66 k-points and 0.15 eV of smearing, extrapolated to none, each with a search for lower electronic states, which tries other magnetic orders in r²SCAN only. PBEsol and RPBE use r²SCAN's structures, scaled evenly to their own mean volume of the two leads."}, "checks_and_errors": {"resistance": "This method missed its lab check. On sharp joins of 27 pairs of elemental metals, the main method differed from the resistances measured in cold, mostly sputtered multilayers by a factor of 1.8 on average, with 16 too high, and several off by over threefold. A magnet counted by a quarter of the sum of its two spins' resistances. Without the 4 pairs that mix most in those samples the mean factor was 1.6. Where two pairs' measurements differ by over 75%, it ordered them rightly 83% of the time. Through a layer of h-BN it was many orders of magnitude under the one measurement, whose transferred sheet may not have been in clean contact. We found no usable measurement for a conducting liner, a residue or a compound's join. As a second code, SIESTA with TBtrans repeated 88 of our smaller junctions in PBEsol, on the same structures and by the same formula. Of those, 53 had a liner or residue, and 81 were drawn at random. It gave no result on 2 more. It hadn't finished 2 more. Our DFT code's whole resistance differed from SIESTA's by a median 1.9%, and by at most 17%.", "adhesion": "Works of adhesion missed our lab check, on 12 similar pairs, nearly all with Cu. Clean cells at 0 K differed from the measurements, most of which were made hot, by 99% of their size on average (10 too high).", "our_tests_of_these_stacks": "In 12 stacks, longer leads with refined k-points moved the resistance by under 4%, but by 9% through graphene. In eight, denser k-points moved the work by under 1%. Relaxing 4 Å more of each lead moved the work by up to 3%, and the resistance by up to 4% in six joins and by 5, 9 and 21% through three crystalline films. In 11 such stacks drawn at random, a search of twice the effort from another seed found a form over 0.01 J/m² lower once, by 0.08 J/m². The match matters more: Mo(001) | TiN(001) | Mo(001) had about three times the resistance and twice the adhesion with Mo[100] along TiN[110], atom for atom, as with their cube axes aligned, at 8:9 cells.", "limits": "The film has no vacancies or grain boundaries, and its atoms are at rest, so it lacks a real film's own resistivity, and its resistance needn't rise with its thickness. A real liner is often amorphous, off its formula or oxidised. A small repeat has no widely spaced misfit dislocations, and fixes the crystals' orientation and strain."}, "layers_in_r²SCAN": {"lower Ir": {"crystal": "fcc", "surface_cells": 4, "principal_strains_in_the_plane_percent": [-0.2, -0.2], "strain_along_the_normal_percent": 0.1}, "Ru": {"crystal": "hcp", "surface_cells": 4, "principal_strains_in_the_plane_percent": [0.4, 0.4], "height_from_its_lowest_atom_to_its_highest_A": 0.0, "mean_and_largest_distance_of_an_atom_from_its_crystal's_site_A": [0.0, 0.0], "least_angle_between_its_closest_rows_and_those_of_the_crystal_below_deg": 0}, "upper Ir": {"crystal": "fcc", "surface_cells": 4, "principal_strains_in_the_plane_percent": [-0.2, -0.2], "strain_along_the_normal_percent": 0.1, "least_angle_between_its_closest_rows_and_those_of_the_crystal_below_deg": 0, "orientation": "the lower lead's, turned by 180° about the normal"}, "atoms_added_to_the_lower_and_the_upper_lead's_perfect_face": [0, 0]}, "resistance": {"by_method": {"r²SCAN": {"specific_resistance_fOhm_m2": 0.208, "conductance_per_fOhm_m2": 1.363, "perfect_crystal's_ballistic_conductance_per_fOhm_m2": 1.9, "percent_of_channels_reflected": 28.4, "program's_estimate_of_the_k_sum's_error_in_the_conductance_percent": 0.4}, "PBEsol": {"specific_resistance_fOhm_m2": 0.203, "conductance_per_fOhm_m2": 1.382, "perfect_crystal's_ballistic_conductance_per_fOhm_m2": 1.92, "percent_of_channels_reflected": 28.0, "program's_estimate_of_the_k_sum's_error_in_the_conductance_percent": 0.4}, "LAK": {"specific_resistance_fOhm_m2": 0.211, "conductance_per_fOhm_m2": 1.341, "perfect_crystal's_ballistic_conductance_per_fOhm_m2": 1.87, "percent_of_channels_reflected": 28.3, "program's_estimate_of_the_k_sum's_error_in_the_conductance_percent": 0.5}, "PBEsol+SOC": {"specific_resistance_fOhm_m2": 0.232, "conductance_per_fOhm_m2": 1.281, "perfect_crystal's_ballistic_conductance_per_fOhm_m2": 1.82, "percent_of_channels_reflected": 29.7, "change_in_the_resistance_on_every_other_k_point_percent": 3.9}}, "range_across_methods_as_percent_of_their_mean": 13.8, "what_it_adds_to_a_via_of_10_by_10_nm_in_r²SCAN_ohm": 2.08}, "adhesion": {"Ru | upper Ir": {"work_of_adhesion_J_m2": {"r²SCAN": 5.71, "PBEsol": 6.07, "RPBE": 4.82}, "work_functions_of_the_parted_faces_in_r²SCAN_eV": {"lower half": 5.12, "upper half": 5.57}}}, "with_copper_for_comparison": {"Cu(111) | 1 atomic plane of Ru(0001) | Cu(111)": {"specific_resistance_fOhm_m2": {"r²SCAN": 0.436, "PBEsol": 0.447, "LDA": 0.445}, "work_of_adhesion_J_m2": {"r²SCAN": 3.62, "PBEsol": 3.88, "RPBE": 2.86}, "notes": ["r²SCAN's resistance is with spin, and with moments of up to 0.2 μB at or near the film. Without spin the same structure has 0.455 fΩ m² (4% more). PBEsol and LDA lost those moments, which may be an artefact of r²SCAN, so the value without spin is the one to compare across methods."]}}, "bonds_and_charges_in_r²SCAN": {"lower Ir | Ru": {"spacing_of_the_two_first_layers_A": 2.16, "their_ranges_of_heights_A": [0.0, 0.0], "pairs_of_the_two_materials": {"Ir-Ru": {"shortest_A": 2.67, "within_3.43_A": {"per_nm2": 47.0, "mean_A": 2.67}}}, "atoms_at_the_interface": {"lower Ir": {"Ir": {"atoms": 4, "mean_bader_charge_e": -0.09}}, "Ru": {"Ru": {"atoms": 4, "mean_bader_charge_e": 0.22}}}}, "Ru | upper Ir": {"spacing_of_the_two_first_layers_A": 2.16, "their_ranges_of_heights_A": [0.0, 0.0], "pairs_of_the_two_materials": {"Ru-Ir": {"shortest_A": 2.67, "within_3.43_A": {"per_nm2": 47.0, "mean_A": 2.67}}}, "atoms_at_the_interface": {"Ru": {"Ru": {"atoms": 4, "mean_bader_charge_e": 0.22}}, "upper Ir": {"Ir": {"atoms": 4, "mean_bader_charge_e": -0.09}}}}, "the leads' deeper relaxed planes": {"lower Ir": {"Ir": {"atoms": 8, "mean_bader_charge_e": -0.01}}, "upper Ir": {"Ir": {"atoms": 8, "mean_bader_charge_e": -0.01}}}, "net_bader_charge_e_per_nm2": {"lower Ir": -1.7, "Ru": 3.4, "upper Ir": -1.7}}, "structure": {"about": "The relaxed slab. Its first 8 atoms and its next 8 are perfect crystal, which the lower and the upper lead continue.", "cell_A": [[5.428, 0.0, 0.0], [-2.714, 4.7008, 0.0], [0.0, 0.0, 36.0]], "atoms_A": [["Ir", 0.0, 3.134, 8.722], ["Ir", 1.357, 0.783, 8.722], ["Ir", 2.714, 3.134, 8.722], ["Ir", 4.071, 0.783, 8.722], ["Ir", -1.357, 3.917, 6.5], ["Ir", 0.0, 1.567, 6.5], ["Ir", 1.357, 3.917, 6.5], ["Ir", 2.714, 1.567, 6.5], ["Ir", 2.714, 3.134, 26.403], ["Ir", 4.071, 0.783, 26.403], ["Ir", 0.0, 3.134, 26.403], ["Ir", 1.357, 0.783, 26.403], ["Ir", 1.357, 3.917, 28.625], ["Ir", 2.714, 1.567, 28.625], ["Ir", -1.357, 3.917, 28.625], ["Ir", 0.0, 1.567, 28.625], ["Ir", 4.067, 0.781, 15.401], ["Ir", 2.71, 3.131, 15.401], ["Ir", 1.353, 0.781, 15.401], ["Ir", -0.004, 3.131, 15.401], ["Ir", 2.712, 1.567, 13.151], ["Ir", 1.355, 3.917, 13.151], ["Ir", -0.002, 1.567, 13.151], ["Ir", -1.359, 3.917, 13.151], ["Ir", 1.357, 2.349, 10.922], ["Ir", 2.714, -0.002, 10.922], ["Ir", -1.357, 2.349, 10.922], ["Ir", 0.0, -0.002, 10.922], ["Ru", 5.423, -0.003, 17.563], ["Ru", 2.709, -0.003, 17.563], ["Ru", 1.352, 2.347, 17.563], ["Ru", 4.066, 2.347, 17.563], ["Ir", 1.353, 0.781, 19.724], ["Ir", -0.004, 3.131, 19.724], ["Ir", 4.067, 0.781, 19.724], ["Ir", 2.71, 3.131, 19.724], ["Ir", -0.002, 1.566, 21.974], ["Ir", -1.359, 3.917, 21.974], ["Ir", 2.712, 1.566, 21.974], ["Ir", 1.355, 3.917, 21.974], ["Ir", -1.357, 2.349, 24.203], ["Ir", 0.0, -0.002, 24.203], ["Ir", 1.357, 2.349, 24.203], ["Ir", 2.714, -0.002, 24.203]]}, "run_times": ["r²SCAN relaxation of a bulk crystal, in our DFT code, 2 runs (1 to 2 atoms): 6 to 9 s each on 8 vCPUs (AMD EPYC).", "r²SCAN relaxation of the bulk crystals on their common plane lattice, in our DFT code (1 atoms): 34 s on 8 vCPUs (AMD EPYC).", "search for the stack's forms with the learned potentials PET-MAD-XS and PET-MAD, 2 runs (44 atoms): 143 to 148 s each on 16 vCPUs (Intel Xeon).", "r²SCAN relaxation of the stack, in our DFT code, 6 runs (44 atoms): 178 to 649 s each on 16 vCPUs (AMD EPYC, Intel Xeon).", "r²SCAN single point, in our DFT code, 3 runs (20 to 44 atoms): 361 to 3,409 s each on 16 vCPUs (AMD EPYC, Intel Xeon).", "r²SCAN relaxation of one of the parted halves, in our DFT code, 2 runs (20 to 24 atoms): 117 to 139 s each on 16 vCPUs (Intel Xeon).", "PBEsol relaxation of a bulk crystal, in our DFT code (1 atoms): 5 s on 8 vCPUs (AMD EPYC).", "PBEsol single point, in our DFT code, 3 runs (20 to 44 atoms): 183 to 598 s each on 16 vCPUs (AMD EPYC, Intel Xeon).", "RPBE relaxation of a bulk crystal, in our DFT code (1 atoms): 5 s on 8 vCPUs (AMD EPYC).", "RPBE single point, in our DFT code, 3 runs (20 to 44 atoms): 221 to 972 s each on 16 vCPUs (AMD EPYC, Intel Xeon).", "r²SCAN transmission in our DFT code, 2 runs (84 atoms): 50 to 142 s each on one H100.", "PBEsol transmission in our DFT code, 2 runs (84 atoms): 32 to 145 s each on one H100.", "LAK transmission in our DFT code, 2 runs (84 atoms): 44 to 172 s each on one H100.", "PBEsol+SOC transmission in our DFT code (84 atoms): 134 s on one H100."]}